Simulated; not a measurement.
{"formula": "Ba3Pd2Cu2", "space_group": "C2/m", "property": "relaxed structure and formation energy", "method": {"name": "r²SCAN", "program": "dft", "known_error": "On alloys and other crystals with few anions or none in our tests, it missed measured formation enthalpies by 0.05 eV per atom and volumes by 1.5% on average. Its competing phases and elements may have used any of our builds. Put on one zero, their energies agreed within 0.13 meV per atom in nine of ten, but about one magnetic run in fifty ended in another state."}, "notes": ["A learned potential took the relaxation's first steps, and DFT finished it. No distortion of lower symmetry was looked for, except any that an order of spins or orbitals brings, so the crystal may be unstable against one.", "The hull is built from a list of measured and predicted phases of these elements, in the same method. Most of those were relaxed by a learned potential and then loosely by DFT, which in a few left the potential's cell as it was.", "In our tests the cohesive energies of 22 transition metals missed by 0.4 eV per atom on average, and a compound carries its elements' errors in proportion.", "The states at the Fermi level are averaged over about 0.1 eV.", "A label such as Ba1 counts that element's sites, in the structure's order.", "The formation energy is relative to bcc Ba, fcc Pd (ferromagnetic in r²SCAN, unlike the real metal; the moments lower that metal by about 10 meV per Pd atom) and fcc Cu.", "Our list of phases has no other structure of this formula, so none was compared."], "structure": {"cell": {"a": 11.752, "b": 4.438, "c": 8.357, "beta": 114.43}, "sites": [["Ba", "2a", 0, 0, 0], ["Ba", "4i", 0.1755, 0, 0.6374], ["Pd", "4i", 0.4856, 0, 0.6712], ["Cu", "4i", 0.3001, 0, 0.0591]], "relaxed_in": "r²SCAN", "before_relaxation": {"source": "a calculated one from the Alexandria database", "space_group": "C2/m", "cell": {"a": 11.864, "b": 4.496, "c": 8.419, "beta": 114.08}, "sites": [["Ba", "2a", 0, 0, 0], ["Ba", "4i", 0.1763, 0, 0.6378], ["Pd", "4i", 0.4833, 0, 0.6699], ["Cu", "4i", 0.3011, 0, 0.0607]]}}, "values": {"formation_energy_eV_per_atom": -0.317, "energy_above_hull_meV_per_atom": 45, "cohesive_energy_eV_per_atom": 3.47, "band_gap_eV": 0.0, "states_at_fermi_level_per_eV_per_atom": 0.33, "unenhanced_sommerfeld_coefficient_mJ_per_K2_per_mol_of_atoms": 0.77, "density_g_per_cm3": 6.29, "volume_Å3_per_atom": 28.34, "magnetic_order": "none", "dimensions_of_bonding": 3, "is_polar": false, "nearest_neighbours_Å": {"Cu–Cu": 2.51, "Pd–Cu": 2.59, "Ba–Cu": 3.21}, "neighbours": {"Ba1": "6 Cu (2 at 3.35 and 4 at 3.41 Å) and 4 Pd at 3.48 Å", "Ba2": "3 Cu (1 at 3.21 and 2 at 3.29 Å), 5 Pd (2 at 3.24, 2 at 3.33 and 1 at 3.54 Å) and 3 Ba (1 at 3.80 and 2 at 4.07 Å)", "Pd": "1 Cu at 2.59 Å, 1 Pd at 3.02 Å and 7 Ba at 3.24 to 3.54 Å", "Cu": "2 Cu at 2.51 Å, 1 Pd at 2.59 Å and 6 Ba at 3.21 to 3.41 Å"}, "lowest_mixture_of_other_formulas": [{"formula": "Ba2Pd", "space_group": "R3m", "share_of_atoms": 0.429, "formation_energy_eV_per_atom": -0.452, "structure_is_from": "OQMD"}, {"formula": "BaPd", "space_group": "P6_3/mmc", "share_of_atoms": 0.286, "formation_energy_eV_per_atom": -0.589, "structure_is_from": "the Materials Project"}, {"formula": "Cu", "share_of_atoms": 0.286}], "energy_above_that_mixture_meV_per_atom": 45}, "notes_on_the_results": {"notes": ["The relaxed crystal is itself among the listed phases, one from Alexandria.", "No lower state came from starting with parallel spins."]}, "run_times": {"relaxation_and_ground_state": ["The learned potential PET-MAD, first guess at the structure, which DFT may not use (7 atoms): 15 s on 4 vCPUs (Intel Xeon).", "r²SCAN single point, 4 runs (7 atoms): from 7 s (192 k-points, light settings) to 14 s (192 k-points, spin-polarised, light settings) on 4 vCPUs (AMD EPYC), summing to 42 s.", "r²SCAN single point (7 atoms, 480 k-points): 8 s on 16 vCPUs (AMD EPYC).", "r²SCAN relaxation (7 atoms, 240 k-points, 5 steps): 11 s on 16 vCPUs (AMD EPYC).", "r²SCAN single point with band energies (7 atoms, 240 k-points, bands at 320 k-points): 19 s on 16 vCPUs (Intel Xeon).", "Together these used 14 vCPU-minutes."]}}